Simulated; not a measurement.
{"formula": "GaN", "space_group": "P6_3mc", "property": "the elastic constants, and the bulk, shear and Young's moduli", "method": {"name": "small strains, starting from the crystal as relaxed in optB86b-vdW", "program": "VASP 6.6.1", "run_in": "optB86b-vdW", "as_run": ["VASP strained the relaxed crystal, in optB86b-vdW."], "in_general": "The cell is strained slightly along each independent direction, its atoms are relaxed, and the elastic constants are read from the stresses, in the ground state's own method and magnetic order. The moduli are Hill's means for a dense polycrystal at 0 K. They say how a perfect crystal gives at first, and nothing of when it yields or breaks. Our DFT code, VASP or ABINIT gives the forces and stresses, and our own scripts fit the constants to them. Outside our DFT code they also relax the atoms, and they correct VASP's stress for its cutoff."}, "notes": ["VASP strained the relaxed crystal, in optB86b-vdW."], "values": {"bulk_modulus_in_GPa": 180, "shear_modulus_in_GPa": 105, "Young's_modulus_in_GPa": 263}, "structure": {"cell": {"a": 3.202, "c": 5.221}, "sites": [["Ga", "2b", "1/3", "2/3", 0], ["N", "2b", "1/3", "2/3", 0.3764]], "relaxed_in": "optB86b-vdW", "starting_structure": "a calculated one from the Materials Project"}, "notes_on_the_results": {"notes": ["Elastic constants in GPa (atoms relaxed under strains of about 1%, x along a and y in the plane of a and b): C₁₁ = 333, C₁₂ = 121, C₁₃ = 85.5, C₃₃ = 367, C₄₄ = 89.3.", "A polycrystal, by Hill's mean: bulk modulus 180 GPa, shear modulus 105 GPa, Young's modulus 263 GPa, Poisson's ratio 0.26."]}, "run_times": {"this_calculation": ["The learned potential PET-OMat, finite-difference Hessian to precondition DFT's relaxation, 4 runs (4 atoms): 9 s each on 4 vCPUs (AMD EPYC), summing to 36 s.", "VASP, optB86b-vdW relaxation in a fixed cell for the elastic constants, 4 runs (4 atoms, 486 k-points): from 39 s (2 steps) to 70 s (3 steps) on 16 vCPUs (AMD EPYC), summing to 3.6 min.", "Together these used 59 vCPU-minutes."]}}